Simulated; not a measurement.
{"formula": "EuScO3", "space_group": "Pnma", "property": "orbital make-up of the electronic states", "method": {"name": "r²SCAN, with Löwdin's projections of the states", "program": "our DFT code", "known_error": "In our tests on 61 crystals, our DFT code and VASP agreed within 0.05 eV on a centre and 1 point on a share nine times in ten, but another choice of orbitals often changes a share by 10 to 60% of itself, and typically moves a centre by 0.1 eV, or by 0.3 for an early metal's d and 0.7 for a metal's p."}, "notes": ["Our DFT code projects the states on free atoms' orbitals, made orthogonal by Löwdin's method, and our own script averages over energy, so counts and shares are approximate.", "A shell's centre is the mean energy of the middle 80% of its filled states, over all its element's atoms, and its marks are the means around their 10% and 90% points. Its count includes its share of the bonds, so a formally empty shell has one too.", "What a shell has below the lowest energy that is counted, as in the 2s bands of N, O and F, is left out, so its count can be short.", "Energies are from the valence-band top, and states are counted down to −12 eV. A shell may have gaps between its marks, so its centre is a mean and needn't be a level. Weight in a distant band can pull a mark far out, and the centre too.", "The shares of the highest filled and the lowest empty state are means over any states that are degenerate with them. Those within 0.3 eV can differ, since a flatter band nearby can outweigh that state.", "The rest of the states lies in shells that aren't named, such as most elements' outer s, or in no orbital, as between the atoms. Most metals' empty p shells aren't projected on, so their neighbours' counts and shares take in part of that weight.", "The d shells of Eu and Sc are wide enough to take in part of the neighbours' states, so their weight in the filled states can be too high.", "These states are calculated without spin–orbit coupling, which would split Eu 4f.", "The remaining notes are on the crystal's structure and ground state.", "r²SCAN puts Eu's filled 4f levels too high, which narrows the gap of a compound of divalent Eu or closes it, and its volume can be 5% too small. It also binds trivalent Eu too weakly, by about 0.6 eV for each Eu atom beyond its usual error, in our test against measurement.", "Beside the open 4f shell of trivalent Ce, Eu or Yb, the gap in r²SCAN usually opens at the 4f levels, and was 4 to 8 times too narrow in our tests on five oxides.", "r²SCAN can choose the wrong magnetic order, or give one to a crystal that really has none."], "caution": "The crystal's structure or ground state is in some doubt; see the notes after the results.", "values": {"filled_shells": {"Eu 5d": {"electrons_per_atom": 1.2, "centre_eV": -2.57, "lower_mark_eV": -3.6, "upper_mark_eV": -1.2}, "Eu 4f": {"electrons_per_atom": 6.2, "centre_eV": -0.97, "lower_mark_eV": -1.9, "upper_mark_eV": -0.3}, "Sc 3d": {"electrons_per_atom": 1.2, "centre_eV": -2.57, "lower_mark_eV": -3.5, "upper_mark_eV": -1.3}, "O 2p": {"electrons_per_atom": 4.9, "centre_eV": -1.99, "lower_mark_eV": -3.3, "upper_mark_eV": -0.7}}, "shares_within_0.3_eV_of_the_valence_band_top_percent": {"Eu 4f": 59, "O 2p": 37, "Eu 5d": 1, "Sc 3d": 1, "the rest": 2}, "shares_within_0.3_eV_of_the_conduction_band_bottom_percent": {"Eu 4f": 83, "O 2p": 14, "Eu 5d": 1, "Sc 3d": 1, "the rest": 2}, "shares_of_the_highest_filled_state_percent": {"O 2p": 53, "Eu 4f": 44, "Eu 5d": 1, "the rest": 2}, "shares_of_the_lowest_empty_state_percent": {"Eu 4f": 92, "O 2p": 6, "Eu 5d": 1, "the rest": 2}, "other_spins_edge_below_the_valence_band_top_eV": 0.41, "other_spins_edge_above_the_conduction_band_bottom_eV": 3.88, "top_and_bottom_have_opposite_spins": false}, "structure": {"cell": {"a": 5.744, "b": 7.932, "c": 5.545}, "sites": [["Eu", "4c", 0.0522, 0.25, 0.4929], ["Sc", "4a", 0, 0, 0], ["O", "4c", 0.4548, 0.25, 0.611], ["O", "8d", 0.1881, 0.555, 0.6868]], "relaxed_in": "r²SCAN", "starting_structure": "a calculated one from the Materials Project"}, "ground_state": {"method": "r²SCAN", "program": "our DFT code", "energy_above_hull_meV_per_atom": 5, "magnetic_order": "ferromagnetic"}, "notes_on_the_results": {"notes": ["The remaining notes are on the crystal's structure and ground state.", "Its Eu has a moment of about 6 μB, which marks it as trivalent, or nearly so. The real trivalent ion has no moment in its ground state, since its orbital moment, which is left out here, cancels its spin. r²SCAN also puts its one empty majority-spin 4f level at or just above the Fermi level, which closes any real gap or makes it far too narrow."]}, "run_times": {"this_property": ["Our DFT code, r²SCAN single point with density of states (20 atoms, 120 k-points, 700-point k-mesh for the density of states, spin-polarised): 1.8 min on 16 vCPUs (AMD EPYC)."]}}